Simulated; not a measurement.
{"formula": "Ag2Al2SeS3", "space_group": "C2", "property": "Seebeck coefficient against doping and temperature", "of": {"carriers": "electrons"}, "method": {"name": "Boltzmann equation at a constant relaxation time, on r²SCAN's bands with spin–orbit coupling", "program": "The DFT code and BoltzTraP2 26.3.1"}, "notes": ["BoltzTraP2 interpolated the bands from 327 k-points that symmetry leaves distinct, and misses further points near the edges by about 1 meV.", "Each mass is that of one parabolic band with as many electrons and the same conductivity or Seebeck coefficient.", "The values without an axis are for grains of all orientations side by side. In so low a symmetry the axes are the conductivity's principal ones, which are found anew at each doping and temperature.", "While one sign of carrier conducts, the coefficient depends on how the relaxation time changes with energy, and not on its length. The second set of values has scattering in proportion to the density of states, which in doped crystals missed measurements by more, nearly always falling short, and sometimes had the wrong sign.", "The highest power factor is sought among the dopings of 10¹⁷ to 10²¹ per cm³ that give the coefficient the carriers' own sign, and leave the Fermi level within 0.5 eV of the gap.", "Doping only moves the Fermi level in the static crystal's bands, which is crude at 10²¹ per cm³. Phonon drag and polarons are left out, and whether the crystal can be so doped or so heated isn't calculated.", "The remaining notes are on the crystal's structure and ground state.", "r²SCAN puts Cu's and Ag's filled d levels too high, so such a compound's gap is typically 0.6 to 1.1 eV too narrow, and can close."], "caution": "Some of these results are doubtful; see the notes after them.", "structure": {"cell": {"a": 11.923, "b": 5.751, "c": 5.847, "beta": 118.53}, "sites": [["Ag", "4c", 0.1339, 0, 0.871], ["Al", "4c", 0.127, 0.5177, 0.3822], ["Se", "2a", 0, 0.2957, 0], ["S", "2b", 0, 0.7198, 0.5], ["S", "4c", 0.2508, 0.267, 0.7026]], "relaxed_in": "r²SCAN", "starting_structure": "a calculated one from the Open Quantum Materials Database"}, "values": {"net_doping_per_cm3": [1e+18, 1e+19, 1e+20, 1e+21], "seebeck_coefficient_microvolt_per_K": {"300 K": [-304, -129, -34, null], "600 K": [-394, -205, -67, null], "900 K": [-449, -256, -98, null]}, "seebeck_coefficient_with_scattering_by_density_of_states_microvolt_per_K": {"300 K": [-254, -91, -16, null], "600 K": [-342, -157, -34, null], "900 K": [-394, -202, -53, null]}, "seebeck_coefficient_by_axis_microvolt_per_K": {"best conducting": {"300 K": [-304, -128, -34, null], "600 K": [-394, -205, -67, null], "900 K": [-449, -256, -97, null]}, "second": {"300 K": [-304, -129, -34, null], "600 K": [-395, -205, -68, null], "900 K": [-450, -256, -98, null]}, "third": {"300 K": [-304, -129, -34, null], "600 K": [-395, -206, -68, null], "900 K": [-450, -256, -98, null]}}, "conductivity_over_relaxation_time_1e18_per_ohm_m_s": {"300 K": [0.12, 1.2, 9.8, null], "600 K": [0.11, 1.1, 9.6, null], "900 K": [0.11, 1.1, 9.4, null]}, "conductivity_over_relaxation_time_by_axis_1e18_per_ohm_m_s": {"best conducting": {"300 K": [0.13, 1.2, 10, null], "600 K": [0.12, 1.2, 10, null], "900 K": [0.11, 1.1, 9.9, null]}, "second": {"300 K": [0.12, 1.1, 9.6, null], "600 K": [0.11, 1.1, 9.4, null], "900 K": [0.11, 1.0, 9.2, null]}, "third": {"300 K": [0.12, 1.1, 9.5, null], "600 K": [0.11, 1.1, 9.3, null], "900 K": [0.1, 1.0, 9.1, null]}}, "fermi_level_above_the_conduction_band_bottom_eV": {"300 K": [-0.02, 0.06, 0.31, null], "600 K": [-0.11, 0.03, 0.3, null], "900 K": [-0.21, -0.02, 0.28, null]}, "conductivity_mass_in_electron_masses": {"300 K": [0.23, 0.24, 0.29, null], "600 K": [0.25, 0.25, 0.29, null], "900 K": [0.26, 0.27, 0.3, null]}, "seebeck_mass_in_electron_masses": {"300 K": [0.23, 0.23, 0.25, null], "600 K": [0.23, 0.23, 0.25, null], "900 K": [0.24, 0.24, 0.25, null]}, "highest_power_factor_over_relaxation_time_1e10_W_per_m_K2_s": {"300 K": 1.9, "600 K": 5.3, "900 K": 9.5}, "doping_at_that_power_factor_per_cm3": {"300 K": 9e+18, "600 K": 3e+19, "900 K": 5e+19}, "seebeck_coefficient_at_that_power_factor_microvolt_per_K": {"300 K": -136, "600 K": -135, "900 K": -138}, "gap_of_these_bands_eV": 2.28}, "ground_state": {"method": "r²SCAN", "program": "dft", "energy_above_hull_meV_per_atom": 3, "magnetic_order": "none"}, "notes_on_the_results": {"notes": ["The bands have a gap of 2.28 eV, against a gap of 2.31 eV without spin–orbit coupling.", "Within 0.3 eV of their bottom, the conduction bands have minima at Γ (one valley).", "A null Seebeck coefficient at one doping is where the Fermi level would lie over 0.5 eV beyond the gap, which wasn't calculated."], "on_the_method": {"known_error": "In our only tests with gaps over 1 eV in r²SCAN, on three oxides and TiCoSb, whose gaps reach 2.2 eV, it fell short of all 14 measured coefficients, typically by a third."}}, "run_times": {"this_property": ["r²SCAN+SOC single point with band energies, 3 runs (8 atoms, 60 k-points): from 14 s (bands at 42 k-points) to 47 s (bands at 245 k-points) on 16 vCPUs (AMD EPYC), summing to 79 s.", "BoltzTraP2, band interpolation and Boltzmann transport (8 atoms, 14 bands, 327 irreducible k-points): 8 s on 4 vCPUs (AMD EPYC).", "BoltzTraP2, band interpolation and search for valleys (8 atoms, 14 bands, 327 irreducible k-points): 4 s on 4 vCPUs (AMD EPYC).", "Together these used 22 vCPU-minutes."]}}